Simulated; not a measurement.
{"formula": "Ca2Pt4GeAs3", "space_group": "P-4m2", "property": "orbital make-up of the electronic states", "method": {"name": "r²SCAN, with Löwdin's projections of the states", "program": "our DFT code", "known_error": "In our tests on 61 crystals, our DFT code and VASP agreed within 0.05 eV on a centre and 1 point on a share nine times in ten, but another choice of orbitals often changes a share by 10 to 60% of itself, and typically moves a centre by 0.1 eV, or by 0.3 for an early metal's d and 0.7 for a metal's p."}, "notes": ["Our DFT code projects the states on free atoms' orbitals, made orthogonal by Löwdin's method, and our own script averages over energy, so counts and shares are approximate.", "A shell's centre is the mean energy of the middle 80% of its filled states, over all its element's atoms, and its marks are the means around their 10% and 90% points. Its count includes its share of the bonds, so a formally empty shell has one too.", "Energies are from the Fermi level, and states are counted down to −12 eV, or −17 for Ge 4s, Ge 4p, As 4s and As 4p. A shell may have gaps between its marks, so its centre is a mean and needn't be a level. Weight in a distant band can pull a mark far out, and the centre too.", "Densities of states are of both spins, and are converged to about 5%, except beside narrow peaks and in dips. Those at the Fermi level are averaged over about 0.1 eV, so beside a steep edge they take in its tail.", "The rest of the states lies in shells that aren't named, such as most elements' outer s, or in no orbital, as between the atoms. Most metals' empty p shells aren't projected on, so their neighbours' counts and shares take in part of that weight.", "The empty d shell of Ca is projected on for the shares, and not for the counts.", "The d shell of Ca is wide enough to take in part of the neighbours' states, so its weight at the Fermi level can be too high.", "These states are calculated without spin–orbit coupling, which would split Pt 5d."], "structure": {"cell": {"a": 4.352, "c": 10.083}, "sites": [["Ca", "2g", 0, 0.5, 0.2468], ["Pt", "1a", 0, 0, 0], ["Pt", "1b", 0.5, 0.5, 0], ["Pt", "2g", 0, 0.5, 0.6254], ["Ge", "1c", 0.5, 0.5, 0.5], ["As", "1d", 0, 0, 0.5], ["As", "2g", 0, 0.5, 0.8672]], "relaxed_in": "r²SCAN", "starting_structure": "a calculated one from the Alexandria database"}, "values": {"filled_shells": {"Pt 5d": {"electrons_per_atom": 9.0, "centre_eV": -3.8, "lower_mark_eV": -5.9, "upper_mark_eV": -1.5}, "Ge 4s": {"electrons_per_atom": 1.6, "centre_eV": -8.82, "lower_mark_eV": -11.0, "upper_mark_eV": -1.8}, "Ge 4p": {"electrons_per_atom": 2.9, "centre_eV": -3.88, "lower_mark_eV": -7.8, "upper_mark_eV": -0.6}, "As 4s": {"electrons_per_atom": 1.7, "centre_eV": -11.94, "lower_mark_eV": -13.1, "upper_mark_eV": -4.1}, "As 4p": {"electrons_per_atom": 3.7, "centre_eV": -4.54, "lower_mark_eV": -6.8, "upper_mark_eV": -0.7}}, "states_at_the_fermi_level_per_eV_per_atom": 0.58, "mean_states_per_eV_per_atom_in_ranges_from_the_fermi_level": {"−1.5 to 0 eV": 0.51, "−0.3 to 0 eV": 0.57, "0 to 0.3 eV": 0.48, "0 to 1.5 eV": 0.32}, "shares_at_the_fermi_level_percent": {"Pt 5d": 36, "As 4p": 29, "Ca 3d": 12, "Ge 4p": 7, "As 4s": 5, "Ge 4s": 3, "the rest": 9}, "states_at_the_fermi_level_per_eV_per_atom_of_its_element": {"Ca 3d": 0.35, "Pt 5d": 0.52, "Ge 4s": 0.16, "Ge 4p": 0.38, "As 4s": 0.089, "As 4p": 0.55}}, "ground_state": {"method": "r²SCAN", "program": "our DFT code", "energy_above_hull_meV_per_atom": 123, "magnetic_order": "none"}, "notes_on_the_results": {"notes": ["Within 1.5 eV of the Fermi level the density of states, per eV and atom and averaged over about 0.1 eV, is highest (0.64) at −0.60 eV. Within 1.5 eV of the Fermi level it is lowest (0.23) at +0.60 eV."]}, "run_times": {"this_property": ["Our DFT code, r²SCAN single point with density of states, 2 runs (10 atoms, 256 k-points, 1,575-point k-mesh for the density of states): 18 to 53 s each on 16 vCPUs.", "Of these, the runs added for the analysis of the shells (methods run: r²SCAN) used 4.8 vCPU-minutes.", "Of these, the runs added for the analysis of the Fermi level (methods run: r²SCAN) used 14 vCPU-minutes.", "A calculation may also rest on runs that weren't added for it."]}}